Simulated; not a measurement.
{"formula": "Ca4Mg[B4O6(OH)6](CO3)2", "space_group": "C2/m", "property": "spin–orbit splittings at the band edges", "method": {"name": "r²SCAN with spin–orbit coupling", "program": "dft", "known_error": "In our tests on 11 semiconductors with no atom heavier than tellurium, r²SCAN's split-off energies were typically 5% under the measured ones (in Carrier and Wei, arXiv:cond-mat/0403409), while its gaps are usually too narrow, and its spin splittings have had only one test against measurement (Sakano et al., arXiv:1205.3005)."}, "notes": ["The bands, and so the gap, were made self-consistent with spin–orbit coupling, with no atom moved.", "The crystal has an inversion, which with time reversal keeps every level twofold, so no band's spins are split.", "Coordinates of k are in the reciprocal axes of the conventional cell.", "The remaining notes are on the crystal's structure and ground state.", "The gap in r²SCAN+rVV10 is typically 20 to 30% too narrow, by our tests."], "structure": {"cell": {"a": 17.286, "b": 8.53, "c": 4.447, "beta": 101.37}, "sites": [["Ca", "8j", 0.1569, 0.2332, 0.1442], ["Mg", "2a", 0, 0, 0], ["H", "4i", 0.2181, 0, 0.6795], ["H", "8j", 0.0073, 0.3968, 0.2105], ["B", "4h", 0, 0.2288, 0.5], ["B", "4i", 0.099, 0, 0.6141], ["C", "4i", 0.3101, 0, 0.2546], ["O", "4i", 0.1025, 0, 0.303], ["O", "4i", 0.1803, 0, 0.8139], ["O", "4i", 0.3532, 0, 0.0503], ["O", "8j", 0.0455, 0.3271, 0.3255], ["O", "8j", 0.0569, 0.138, 0.7189], ["O", "8j", 0.2128, 0.3679, 0.6491]], "relaxed_in": "r²SCAN+rVV10", "starting_structure": "a measured one from the Crystallography Open Database"}, "values": {"r²SCAN_gap_without_the_coupling_eV": 5.48, "r²SCAN_gap_with_the_coupling_eV": 5.48, "valence_top_at": "zone-boundary point k = (1, 0, −0.5)", "conduction_bottom_at": "Γ", "valence_spin_splitting_meV": 0, "valence_spin_splitting_coefficient_α_eV_Å": 0, "conduction_spin_splitting_meV": 0, "conduction_spin_splitting_coefficient_α_eV_Å": 0}, "ground_state": {"method": "r²SCAN+rVV10", "program": "dft", "energy_above_hull_meV_per_atom": 32, "magnetic_order": "none"}, "notes_on_the_results": {"notes": ["Without the coupling, neither edge is a threefold level that lies clear of the other bands, so no split-off energy is given."]}, "run_times": {"this_property": ["r²SCAN single point (35 atoms, 32 k-points): 20 s on 4 vCPUs (AMD EPYC).", "r²SCAN single point (35 atoms, 135 k-points): 13 s on 16 vCPUs (AMD EPYC).", "r²SCAN single point with band energies, 3 runs (35 atoms, 32 k-points): from 8 s (bands at 10 k-points) to 14 s (bands at 79 k-points) on 16 vCPUs (AMD EPYC), summing to 33 s.", "r²SCAN+SOC single point with band energies (35 atoms, 32 k-points, with a search for the band edges over many further k-points): 30 s on 16 vCPUs (AMD EPYC).", "Together these used 22 vCPU-minutes."]}}